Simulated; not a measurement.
{"formula": "SiC", "space_group": "P6_3mc", "property": "self-trapping of a carrier as a small polaron", "of": {"carrier": "hole"}, "method": {"name": "r²SCAN supercell at one k-point, searched from several distortions in PBEsol, with the carrier's self-interaction avoided by taking its energy from an orbital of the distorted, neutral cell and its forces from a run with a twentieth of it", "program": "VASP 6.6.1, with our DFT code for the permittivities", "known_error": "In 34 cases in oxides and halides, of which only three were free holes, it agreed with measurement on whether a carrier traps itself."}, "notes": ["The supercell has 288 atoms, and its images lie 9.2 Å apart. In that cell, at one mean-value k-point, away from Γ, VASP relaxed three starting distortions with PBEsol, in which none bound the hole, and then the likeliest of them with r²SCAN. In r²SCAN, at that k-point, the undistorted cell's highest filled orbital is 88% on C and 12% on Si, counting only what lies within spheres about the atoms.", "A starting distortion around a single atom was calculated for C, and for no other element. A lower state may have been missed, since the starting structures covered three of the eight sites of C.", "Only a few of the crystal's bonds and sites were distorted, so a trap elsewhere isn't ruled out.", "The remaining notes are on the crystal's structure and ground state.", "The gap in r²SCAN is typically 20 to 30% too narrow, by our tests."], "caution": "The crystal's structure or ground state is in some doubt; see the notes after the results.", "structure": {"cell": {"a": 3.078, "c": 40.289}, "sites": [["Si", "2a", 0, 0, 0], ["Si", "2a", 0, 0, 0.125], ["Si", "2a", 0, 0, 0.2501], ["Si", "2b", "1/3", "2/3", 0.0625], ["Si", "2b", "1/3", "2/3", 0.3125], ["Si", "2b", "1/3", "2/3", 0.4376], ["Si", "2b", "1/3", "2/3", 0.6876], ["Si", "2b", "1/3", "2/3", 0.8751], ["C", "2a", 0, 0, 0.0469], ["C", "2a", 0, 0, 0.1719], ["C", "2a", 0, 0, 0.297], ["C", "2b", "1/3", "2/3", 0.1095], ["C", "2b", "1/3", "2/3", 0.3594], ["C", "2b", "1/3", "2/3", 0.4844], ["C", "2b", "1/3", "2/3", 0.7346], ["C", "2b", "1/3", "2/3", 0.9221]], "relaxed_in": "r²SCAN", "starting_structure": "a calculated one from the Materials Project"}, "values": {"trapping_energy_eV": 0.0}, "ground_state": {"method": "r²SCAN", "program": "our DFT code", "energy_above_hull_meV_per_atom": 0, "magnetic_order": "none"}, "notes_on_the_results": {"notes": ["No self-trapped hole was found. From the likeliest starting structure it spread too far to count as localised in both functionals, even when the forces that it exerts on the atoms were artificially increased. So the trapping energy is given as 0. A large polaron, wider than the cell, isn't ruled out.", "The remaining notes are on the crystal's structure and ground state.", "One structure of this formula that might lie lower, SiC (a second form in space group R3m, with 98 atoms in its primitive cell), went uncalculated, so the energy above the hull may be too low."]}, "run_times": {"this_property": ["Our DFT code, r²SCAN single point (32 atoms, 64 k-points): 8 s on 4 vCPUs (AMD EPYC).", "Our DFT code, r²SCAN DFPT Γ-point phonons, permittivity and Born charges with their ground state (32 atoms, 64 k-points, further k-points of its own for the field's response): 94 s on 16 vCPUs (AMD EPYC).", "pydefect, finite-size charge corrections, 4 runs: 9 to 13 s each on 4 vCPUs, summing to 42 s."]}}